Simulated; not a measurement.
{"formula": "Ba3CuAu", "space_group": "C2/m", "property": "magnetic ground state among collinear orders", "method": {"name": "r²SCAN+rVV10", "program": "dft", "known_error": "On metals with no moment on V to Ni or in an f shell in our tests, it told rightly whether a magnet has a net moment or is an antiferromagnet in 4 of 7, gave moments to 7 of 18 that have no magnetic order, and made weak magnets' moments several times too large. Its competing phases and elements may have used any of our builds. Put on one zero, their energies agreed within 0.13 meV per atom in nine of ten, but about one magnetic run in fifty ended in another state."}, "notes": ["The moments are spins alone, and a site's is that within a sphere whose radius is about 0.4 of its atom's shortest bond.", "A label such as Ba2 counts that element's sites, in the structure's order.", "The values with spin–orbit coupling rest on a further run, with no atom moved and the spins started along c. All the others leave it out."], "caution": "Some of these results are doubtful; see the notes after them.", "structure": {"cell": {"a": 19.035, "b": 4.33, "c": 9.877, "beta": 101.48}, "sites": [["Ba", "4i", 0.0558, 0, 0.3534], ["Ba", "4i", 0.2206, 0, 0.7], ["Ba", "4i", 0.3979, 0, 0.0421], ["Cu", "4i", 0.2317, 0, 0.0333], ["Au", "4i", 0.421, 0, 0.3836]], "relaxed_in": "r²SCAN+rVV10", "starting_structure": "a calculated one from the Alexandria database"}, "values": {"magnetic_order": "ferromagnetic", "kind_of_order_is_decided_in_this_method": false, "net_moment_μB_per_formula_unit": 0.21, "magnetisation_T": 0.013, "site_moments_μB": {"Ba2": 0.03}, "spin_polarisation_at_fermi_level_percent": -3, "with_spin_orbit": {"net_spin_moment_μB_per_formula_unit": 0.2}, "without_it_on_the_same_k_points": {"net_spin_moment_μB_per_formula_unit": 0.23}, "list_of_orders": [{"order": "parallel spins", "energy_meV_per_magnetic_atom": -16.7}, {"order": "no moments", "energy_meV_per_magnetic_atom": 0}]}, "ground_state": {"method": "r²SCAN+rVV10", "program": "dft", "energy_above_hull_meV_per_atom": 32}, "notes_on_the_results": {"notes": ["By their coarse meshes of k-points, the list's energies can be several meV off.", "The polarisation is averaged over about 0.1 eV, and is negative since it favours the minority spin.", "The magnetic order is undecided, since no order with opposed spins was tried. The values are for parallel spins. DFT often gives a metal weak moments that the real one lacks, so this one's may not be real.", "This is the lowest state found from two collinear starts. The list's distances and energies, per magnetic atom, are from rougher runs with fewer k-points, on the structure relaxed from parallel spins. With the two compared states relaxed and with the full k-points, the best other state lies 24 meV per magnetic atom higher. Most of the moment lies outside the spheres of the atoms that count as magnetic, so these energies aren't couplings between those atoms' spins. The atoms that count as magnetic here are 1/3 of the Ba."]}}